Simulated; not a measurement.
{"formula": "ScIn2VO6", "space_group": "R3", "property": "lattice thermal conductivity", "of": {"temperature_K": 300}, "method": {"name": "the phonons' Boltzmann equation with three-phonon, four-phonon and isotope scattering but none by spins, and wave-like tunnelling between branches, on forces from r²SCAN+U", "program": "The DFT code, phono3py 4.13 and FourPhonon 1.3, with our own scripts for the force constants", "known_error": "In our test of r²SCAN near 300 K on 44 crystals that are bonded in three dimensions, it lay typically 13% above single crystals' measured values and 50% above polycrystals', and one in ten was off by a factor of 2. None of those was a metal or a magnet, or held hydrogen."}, "notes": ["The crystal is taken as perfectly ordered, and any mixing of its elements on one kind of site, as in a solid solution, would usually lower the conductivity, and greatly if their masses differ widely.", "The conductivity is a mean over directions, for the perfect lattice as it is at 0 K, whether or not that survives to this temperature.", "The force constants were fitted to the forces in 70 randomly displaced supercells, with Born charges found by perturbation theory with PBEsol+U, on the crystal as relaxed in that, with a U of 2.4 eV on V.", "The strongest bonds set the cubic forces' share, which says little of a loosely held atom.", "The carriers' medians are weighted by the heat that each mode carries, and that of the free path needn't be the product of the other two. These medians follow whichever modes still carry the heat, so more scattering can raise them.", "Branches are counted from the lowest at each wavevector.", "The phonons' mesh has 1,089 wavevectors, and a listed mode's share of the heat is that of all its equivalent wavevectors together. The modes nearest Γ also stand for the longer waves that the mesh misses, so their shares, and those of the lowest frequencies, depend on the mesh.", "Tunnelling between branches is in the conductivity, and is left out of the shares of the heat and of the medians.", "An element's sites are numbered in the order in which the structure lists them.", "The heat capacity and the diffusivity too are the vibrations' alone.", "Wavevectors q are in the reciprocal axes of the conventional cell.", "The remaining notes are on the crystal's structure and ground state.", "In our tests on oxides, the gap in r²SCAN with a U missed measured ones by 0.5 eV on average, and was about as often too wide as too narrow.", "r²SCAN+U can choose the wrong magnetic order, or give one to a crystal that really has none."], "structure": {"cell": {"a": 5.355, "c": 14.255}, "sites": [["Sc", "3a", 0, 0, 0], ["In", "3a", 0, 0, 0.2131], ["In", "3a", 0, 0, 0.7173], ["V", "3a", 0, 0, 0.5044], ["O", "9b", 0.015, 0.3774, 0.7698], ["O", "9b", 0.0203, 0.7165, 0.6004]], "relaxed_in": "r²SCAN+U (U = 1 eV on V)", "starting_structure": "a calculated one from the Alexandria database"}, "values": {"conductivity_W_per_m_K": 6.3, "conductivity_by_axis_W_per_m_K": {"a": 6.2, "b": 6.2, "c": 6.4}, "isotopically_pure_conductivity_W_per_m_K": 6.3, "conductivity_in_100_nm_grains_W_per_m_K": 4.2, "conductivity_by_axis_within_one_100_nm_grain_W_per_m_K": {"a": 4.2, "b": 4.2, "c": 4.1}, "frequency_below_which_heat_is_carried_in_100_nm_grains_cm-1": {"50%": 88, "90%": 234}, "percent_of_heat_by_the_lowest_three_branches_in_100_nm_grains": 76, "lattice_thermal_diffusivity_mm2_per_s": 2.3, "isochoric_heat_capacity_MJ_per_m3_K": 2.76, "heat_carriers": {"median_free_path_nm": 43, "median_speed_km_per_s": 3.3, "median_lifetime_ps": 11, "percent_of_heat_capacity_that_carries_half_the_heat": 0.6}, "frequency_below_which_heat_is_carried_cm-1": {"50%": 68, "90%": 162}, "percent_of_heat_by_frequency_cm-1": {"0 to 50": 31, "50 to 100": 45, "100 to 150": 12, "150 to 200": 1, "200 to 250": 5, "250 to 300": 2, "over 300": 3}, "percent_of_heat_by_branch": {"1": 16, "2": 38, "3": 31, "4": 2, "5": 1, "6": 2, "7 to 30": 10}, "modes_that_carry_the_most_heat": [{"branch": 3, "at": "q = (1/11, 0, 0)", "equivalent_wavevectors": 6, "frequency_cm-1": 47, "speed_km_per_s": 7.0, "lifetime_ps": 31, "percent_of_heat": 8.2}, {"branch": 2, "at": "q = (1/11, 0, 1/3)", "equivalent_wavevectors": 6, "frequency_cm-1": 36, "speed_km_per_s": 3.5, "lifetime_ps": 78, "percent_of_heat": 5.2}, {"branch": 3, "at": "q = (0, 0, 1/3)", "equivalent_wavevectors": 2, "frequency_cm-1": 50, "speed_km_per_s": 6.2, "lifetime_ps": 50, "percent_of_heat": 4.8}, {"branch": 2, "at": "q = (1/11, 0, 0)", "equivalent_wavevectors": 6, "frequency_cm-1": 24, "speed_km_per_s": 3.8, "lifetime_ps": 44, "percent_of_heat": 3.4}, {"branch": 2, "at": "q = (0, 1/11, 1/3)", "equivalent_wavevectors": 6, "frequency_cm-1": 37, "speed_km_per_s": 3.5, "lifetime_ps": 41, "percent_of_heat": 2.8}, {"branch": 3, "at": "q = (1/11, 0, 1/3)", "equivalent_wavevectors": 6, "frequency_cm-1": 67, "speed_km_per_s": 6.3, "lifetime_ps": 12, "percent_of_heat": 2.5}, {"branch": 3, "at": "q = (1/11, 1/11, 0)", "equivalent_wavevectors": 6, "frequency_cm-1": 80, "speed_km_per_s": 6.6, "lifetime_ps": 13, "percent_of_heat": 2.4}, {"branch": 2, "at": "q = (1/11, 1/11, 0)", "equivalent_wavevectors": 6, "frequency_cm-1": 42, "speed_km_per_s": 3.5, "lifetime_ps": 35, "percent_of_heat": 1.9}], "heat_capacity_weighted_anharmonic_linewidth_percent_of_frequency": 2.7, "cubic_forces_at_classical_thermal_displacements_percent_of_harmonic": 16, "four_phonon_percent_of_heat_carrying_phonons_scattering": 3, "tunnelling_percent_of_conductivity": 8}, "ground_state": {"method": "r²SCAN+U", "program": "dft", "energy_above_hull_meV_per_atom": 54, "magnetic_order": "antiferromagnetic"}, "notes_on_the_results": {"notes": ["The forces are those of the antiferromagnetic state that was calculated, at 0 K. Its spins or orbitals then have less symmetry than the crystal, so the fit averages the force constants over their domains, and misses the harmonic forces by 1.6%. Heat that the spins carry is left out, and so is their scattering of phonons. That scattering would lower the lattice's part, above all where the spins are disordered. In our test at 300 K, MnF₂, MnO and MnTe, and NiO and Fe₂O₃ with a U, came out at 0.7 to 1.4 times their measured conductivities, but Cr₂O₃ at 3.4 times.", "The conductivity would be 3% higher without four-phonon scattering, and unchanged in the relaxation-time approximation.", "Our own correction for the longest sound waves, which phono3py's mesh samples poorly, gives 13% of the conductivity.", "The grains' walls are taken to scatter every phonon. The conductivity in grains includes 0.48 W/(m K) of tunnelling, which was calculated again with the walls' scattering added to the modes' widths. The values by axis within one grain include tunnelling.", "Tunnelling isn't calculated again for the mean values without four-phonon scattering and with one isotope of each element, but is held at 0.48 W/(m K).", "By the fitted force constants, the lowest optical mode at Γ is 143 cm⁻¹, moving the atoms mostly along c, with 87% of its kinetic energy on In (47% on In2 and 40% on In1); and the lowest mode of the waves that double the cell, at q = (1/2, 0, 1/2), is 96 cm⁻¹, moving the atoms mostly along c, with 72% of its kinetic energy on In (49% on In1 and 23% on In2) and 14% on O. A mode can be low because its atoms are heavy, so these shares needn't show which atom is held most loosely.", "A separate calculation of its harmonic spectrum, by frozen waves, found no imaginary mode at its own wavevectors."]}, "run_times": {"this_property": ["Drawing of randomly displaced supercells: 3 s on 4 vCPUs (AMD EPYC).", "r²SCAN+U single point, 74 runs (spin-polarised): from 47 s (60 atoms, 12 k-points) to 5.9 min (80 atoms, 12 k-points) on 16 vCPUs, summing to 2.8 h.", "PBEsol+U single point, 4 runs (20 atoms, spin-polarised): from 12 s (24 k-points, light settings) to 18 s (36 k-points) on 4 vCPUs (AMD EPYC), summing to 64 s.", "PBEsol+U single point (20 atoms, 168 k-points, spin-polarised): 30 s on 16 vCPUs (AMD EPYC).", "PBEsol+U search for the lowest filling of the orbitals, 2 runs (20 atoms, 12 k-points, spin-polarised, light settings): 8 to 49 s each on 4 vCPUs (AMD EPYC).", "PBEsol+U relaxation (20 atoms, 36 k-points, spin-polarised, 5 steps): 17 s on 16 vCPUs (AMD EPYC).", "PBEsol+U single point with band energies, 2 runs (20 atoms, 168 k-points, spin-polarised): 22 s (bands at 14 k-points) and 59 s (bands at 275 k-points) on 16 vCPUs (AMD EPYC).", "PBEsol+U DFPT permittivity and Born charges with their ground state (20 atoms, 96 k-points, further k-points of its own for the field's response, spin-polarised): 2.5 min on 16 vCPUs (AMD EPYC).", "phono3py and FourPhonon, phonon Boltzmann transport with three-phonon scattering and randomly sampled four-phonon processes, after a fit of force constants to given forces (10 atoms, 1,089 three-phonon q-points): 4.2 min on 16 vCPUs (Intel Xeon).", "Together these used 46 vCPU-hours."]}}